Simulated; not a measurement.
{"formula": "Y2MnO2Se2", "space_group": "P-4m2", "property": "magnetocrystalline anisotropy and orbital moments", "method": {"name": "r²SCAN with spin–orbit coupling, in the projected form, by second variation", "program": "dft", "known_error": "On insulators with first-row d³ or high-spin d⁵ ions in our tests, it missed the measured anisotropy by up to 0.35 meV per magnetic atom. On eight of those in the DFT code, second variation missed by up to 0.13 meV, which was half of that crystal's measured value, and gave the wrong sign for one with a tiny anisotropy. r²SCAN has no unique form for spins that can tilt. On 60 random magnets with small cells, in the DFT code but with older PAW data and coarser k-meshes, the spin–orbit part in its multicollinear form, which we trust less, differed from the projected form's by a median of 21%, and had the other sign for 6. In the projected form, second variation came within 10% of self-consistent runs for 56 of the 58 of those that had both."}, "notes": ["In the calculated order, spins are opposed in all of the Mn–Mn pairs at 3.86 Å and in none at 5.45 Å. The real crystal's pattern can be another.", "The anisotropy is for 0 K, and includes the dipolar energy. We haven't tested the orbital moments against measurements.", "The remaining notes are on the crystal's structure and ground state.", "r²SCAN can choose the wrong magnetic order, or give one to a crystal that really has none."], "caution": "Some of these results are doubtful; see the notes after them.", "structure": {"cell": {"a": 3.857, "c": 8.95}, "sites": [["Y", "2g", 0, 0.5, 0.3753], ["Mn", "1a", 0, 0, 0], ["O", "1c", 0.5, 0.5, 0.5], ["O", "1d", 0, 0, 0.5], ["Se", "2g", 0, 0.5, 0.8184]], "relaxed_in": "r²SCAN", "starting_structure": "a guess, made by putting other elements into another crystal's structure, and relaxing or resizing it with learned potentials"}, "values": {"anisotropy_constant_MJ_per_m3": -0.14, "anisotropy_energy_meV_per_magnetic_atom": -0.11, "easy_plane_at_right_angles_to": "c", "direction_is_clear_of_the_known_error": false, "orbital_moments_μB": {"spins along c": {"Mn": 0.012}, "spins along a": {"Mn": 0.016}}}, "ground_state": {"method": "r²SCAN", "program": "dft", "energy_above_hull_meV_per_atom": 17, "magnetic_order": "antiferromagnetic"}, "notes_on_the_results": {"notes": ["Spin–orbit coupling is added to the collinear state by second variation. In r²SCAN the spin moments within atomic spheres are Mn ±4.19 μB. Without spin–orbit coupling, and on a rough k-mesh, the gap is about 2.4 eV.", "The spins come out lying in the plane at right angles to c. Along c they cost 0.115 meV per magnetic atom more, so K = −0.138 MJ/m³, to within about 0.001 from the k-points and their smearing. In our tests on insulators semilocal functionals have missed by as much as this K, so which direction is easiest is in some doubt.", "In meV per magnetic atom, the energy along a less that along c is made of −0.149 from spin–orbit coupling in second variation and +0.034 from the dipolar fields between the atoms (without a sample's shape). Half the change in each element's spin–orbit energy is Y +0.001, Mn −0.072, O +0.000, Se −0.075. That splits what two elements cause together equally between them, and would add up to the first part if second order were exact.", "Orbital moments are means over a site's atoms, projected on orthogonalised (Löwdin) atomic orbitals, in second variation, and positive where parallel to the atom's spin.", "The dipolar part is summed over the spin density of the run without spin–orbit coupling. It leaves out each atom's field on itself, taking an atom to be all the points that lie nearest to it. With touching spheres as the atoms, it would be +0.030 meV per magnetic atom, in place of +0.034.", "In its projected form, r²SCAN sees the spin density only along the direction that is being tested, so a tilt of the spins away from that direction has no exchange field.", "The finest k-mesh has 600 points, with a smearing of 0.05 eV. The directions are compared by their free energies at that smearing. The PAW data and the cutoff, of 594 eV, are the defaults of the DFT code.", "The remaining notes are on the crystal's structure and ground state.", "Learned potentials relaxed some other structures of this formula and put them higher, and DFT didn't calculate them, so one may still be lower.", "Without a U, the gap in r²SCAN of a compound with moments on an open d shell can be several times too narrow."]}, "run_times": {"this_property": ["r²SCAN single point (14 atoms, 75 k-points, spin-polarised): 28 s on 4 vCPUs (Intel Xeon).", "NumPy and SciPy, dipolar sum over the spin density: 11 s on 4 vCPUs (Intel Xeon).", "r²SCAN single point with force-theorem magnetic anisotropy, continued from the converged state (14 atoms, 75 k-points, 600-point k-mesh for the non-self-consistent bands, spin-polarised): 3.9 min on 4 vCPUs (Intel Xeon).", "Together these used 18 vCPU-minutes."]}}